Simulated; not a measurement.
{"step": "Ir(CH3C(O)CC(CH3)O)(acac)2* → Ir(acac)2* + CH3C(O)CC(CH3)O*", "abbreviations": {"acac": "acetylacetonate, C5H7O2"}, "face": "Ir(111)", "about": "Part of a network of reactions for the thermal atomic layer deposition of Ir on itself. The slab was cut from the crystal at rev-vdW-DF2's lattice (a = 3.859 Å), and is 11.1 Å thick, with its lowest 67% of atoms held. In rev-vdW-DF2's tests of this slab with Cl, CO and an adatom, a finer k-mesh than the energies' moved an energy of adsorption by up to 0.02 eV (1.0%), a wider cell (where the site was the same) by 0.05 eV (2.3%), and more held layers by 0.06 eV (2.9%), where the percentages are of those energies' mean size.", "method": "Plane-wave PAW DFT in our DFT code. rev-vdW-DF2 made the structures and vibrations, from starts that learned potentials proposed, and r²SCAN+rVV10, optB88-vdW and RPBE are single points on those structures. optB88-vdW is close kin to rev-vdW-DF2, so their agreement shows little, and RPBE has no dispersion, so it binds large fragments too weakly. A star marks what is adsorbed. Each fragment is alone in its cell on a clean face, where a film that grows is crowded and rough. Energies are electronic, with no zero-point energy unless they say so. The slab is Ir150, with its lowest 100 atoms held, in a cell of 1.61 nm² by 30 Å, with a dipole correction. Its k-mesh is 2×2 shifted for structures and 3×3 shifted for energies, which are extrapolated from a Gaussian smearing of 0.2 eV. Each energy had a search for lower electronic states. rev-vdW-DF2's also tested for a magnet, and the other methods have spin only where it found one. Wavenumbers are with the slab held still, so by the reduced mass the stretch of a bond to one of its atoms is too low, by up to about half where that atom is much the lighter. Reactants and products are each at their lowest found, and apart, from runs that aren't among those timed here. Atoms count as bonded within 1.22 times the sum of their covalent radii plus 0.1 Å, and hollows of different stacking aren't told apart.", "search": "The learned potential PET-MAD began 32 scans, and refined the lowest, which it also tried at 24 other places. Another learned potential climbed from 32 copies of the lowest tops. DFT tried 2 of the lowest paths, and a lower one may exist. Moves between sites and conformers are taken to be faster than the step. One calculator jumped between all these structures, which is the likely cause of any warning on its trajectory's energy.", "known_errors": ["Against 15 barriers of small molecules on Ru, Rh, Ir and NiAl, derived from measurements (three are those of functionals that match molecular beams, one of them RPBE), the mean absolute error was 0.41 eV (46% of the mean size) in rev-vdW-DF2, 0.50 (55%) in r²SCAN+rVV10, 0.35 (39%) in optB88-vdW and 0.16 (18%) in RPBE. On average rev-vdW-DF2 put the 7 from the gas 0.56 eV (77%) too low, the 5 splittings on the surface 0.29 eV (31%) too low and the 3 recombinations 0.28 eV (22%) too high. In rev-vdW-DF2, 29 differences between them of over 0.2 eV (0.87 on average) were 58% off, and 86% had the right sign. So rev-vdW-DF2 missed our pass mark (0.2 eV and 25%, with differences under 50% off and 85% right in sign). RPBE met it. Trends between faces are barely tested. No measured case had a halogen, a precursor or a large ligand, or was on Mo or a silicide.", "In all 26 whole reactions that were checked against tabulated enthalpies (of metal halides, carbonyls and RuO₄), all four methods put the way from the gaseous precursor to the film too far uphill, by a mean 1.6 to 1.9 eV a molecule (47% to 57% of the mean size). Their spread doesn't show this error, and how it's shared among the steps is unknown.", "A random 162 steps were searched again on PET-MAD alone, about three times as hard and from another seed. In rev-vdW-DF2 its top was over 0.1 eV lower (about 14% of a typical barrier) in 24, and that much higher in 11. Only 10 of the lower ones were converged saddles that lead to the products, and those were at most 0.5 eV lower.", "As a test of the program alone, VASP made r²SCAN+rVV10 single points on the same structures for 1099 steps of smaller fragments without spin. Its barriers differed from our DFT code's by a mean 0.004 eV (0.6% of their mean size), and by at most 0.03."], "outcome": "The top is a saddle that was converged on DFT's forces, with a negative curvature along its mode. DFT relaxations from its two sides gave the structures before and after it. Those could stop at 0.05 eV/Å, so either may be a shelf and no true minimum.", "top_above_the_reactants_eV": {"rev-vdW-DF2": 0.66, "r²SCAN+rVV10": 0.75, "optB88-vdW": 0.67, "RPBE": 0.49, "range": "0.26 eV, 40% of their mean size (0.09 eV without RPBE)"}, "reaction_energy_eV": {"rev-vdW-DF2": -0.49, "r²SCAN+rVV10": -0.49, "optB88-vdW": -0.45, "RPBE": -1.0, "range": "0.55 eV, 91% of their mean size (0.04 eV without RPBE)", "signs": "agree"}, "rates": {"about": "By transition-state theory, at kT/h over the highest in free energy of the top and the two sides, with no tunnelling, diffusion or count of equivalent paths. Where two fragments meet, a constant is per site, and is to be multiplied by both coverages. The adsorbate's atoms vibrate harmonically on a rigid slab, with imaginary modes and those under 50 cm⁻¹ raised to that, which understates the entropy of what is loosely bound.", "°C": [200, 300, 400], "forward": {"rev-vdW-DF2_zero_point_change_to_the_top_eV": -0.04, "rev-vdW-DF2_prefactor_over_the_top_at_300_°C_per_s": "1.3e+13", "log10_rate_constant_per_s": {"rev-vdW-DF2": [6.4, 7.6, 8.5], "r²SCAN+rVV10": [5.4, 6.8, 7.8], "optB88-vdW": [6.3, 7.6, 8.4], "RPBE": [8.2, 9.1, 9.8], "range": [2.8, 2.3, 2.0], "range_without_RPBE": [1.0, 0.8, 0.7]}}, "backward": {"rev-vdW-DF2_zero_point_change_to_the_top_eV": -0.06, "rev-vdW-DF2_prefactor_over_the_top_at_300_°C_per_s": "9.8e+11", "log10_rate_constant_per_s": {"rev-vdW-DF2": [0.3, 2.4, 3.8], "r²SCAN+rVV10": [-0.7, 1.6, 3.1], "optB88-vdW": [0.7, 2.7, 4.1], "RPBE": [-3.3, -0.6, 1.3], "range": [4.0, 3.3, 2.8], "range_without_RPBE": [1.4, 1.1, 1.0]}}}, "in_rev-vdW-DF2": {"apart": {"Ir(CH3C(O)CC(CH3)O)(acac)2*": "Ir to 1 Ir; O to 1 Ir (×4); C to 1 Ir (×4)", "Ir(acac)2*": "Ir to 1 Ir; C to 1 Ir (×2)", "CH3C(O)CC(CH3)O*": "O to 1 Ir (×2); C to 2 Ir"}, "along_the_path": {"before": {"eV_against_the_top_on_the_structures_mesh": -0.65, "parting_Ir1–O35_Å": 2.09, "bonded": "Ir to 1 Ir; O to 1 Ir (×4); C to 1 Ir (×4)"}, "top": {"eV_against_the_top_on_the_structures_mesh": 0.0, "parting_Ir1–O35_Å": 3.27, "bonded": "Ir to 2 Ir; O to 1 Ir (×4); C to 1 Ir (×4)"}, "after": {"eV_against_the_top_on_the_structures_mesh": -0.77, "parting_Ir1–O35_Å": 4.64, "bonded": "Ir to 2 Ir; O to 1 Ir (×4); C to 1 Ir (×3); C to 2 Ir"}}, "at_the_top": {"bonds_to_the_slab_Å": {"Ir1–Ir(s)": [2.46, 2.73], "O7–Ir(s)": [2.15], "C8–Ir(s)": [2.08], "C10–Ir(s)": [2.15], "O15–Ir(s)": [2.21], "C22–Ir(s)": [2.24], "O35–Ir(s)": [2.21], "C36–Ir(s)": [2.05], "O42–Ir(s)": [2.08]}, "own_bonds_Å": {"C2–C6": 1.5, "C6–O7": 1.25, "C6–C8": 1.49, "C8–C10": 1.55, "C10–C11": 1.52, "Ir1–O15": 2.03, "C10–O15": 1.45, "C16–C20": 1.5, "Ir1–O21": 2.03, "C20–O21": 1.28, "C20–C22": 1.46, "C22–C24": 1.46, "C24–C25": 1.5, "Ir1–O29": 2.1, "C24–O29": 1.27, "C30–C34": 1.51, "C34–O35": 1.32, "C34–C36": 1.4, "C36–C37": 1.43, "C37–C38": 1.51, "C37–O42": 1.28}, "bader_charge_e": -1.03, "bader_charges_e": {"Ir1": 0.73, "C2": 0.01, "C6": 0.86, "O7": -1.06, "C8": -0.11, "C10": 0.34, "C11": 0.03, "O15": -0.93, "C16": 0.01, "C20": 0.76, "O21": -1.07, "C22": -0.1, "C24": 0.79, "C25": 0.01, "O29": -1.07, "C30": 0.02, "C34": 0.63, "O35": -1.02, "C36": -0.15, "C37": 0.74, "C38": 0.02, "O42": -1.05}, "work_function_eV": {"clean": 5.75, "with_it": 3.75}, "d_band_centre_of_the_bonded_atoms_when_clean_eV": -2.13, "largest_move_of_a_slab_atom_Å": 0.27, "wavenumbers_cm-1": "91i 53 59 63 69 81 85 99 116 118 123 130 142 145 151 175 184 188 193 195 202 212 220 228 233 239 247 256 261 273 274 294 316 318 321 363 379 389 419 459 484 507 508 519 535 572 579 586 599 620 638 639 665 692 744 815 839 842 881 891 937 941 951 973 974 984 985 993 994 996 1000 1002 1005 1010 1081 1095 1152 1164 1205 1214 1250 1281 1326 1330 1331 1338 1341 1342 1350 1377 1387 1389 1398 1398 1405 1409 1412 1418 1419 1424 1427 1442 1443 1447 1480 1535 2898 2904 2921 2937 2938 2946 2954 2974 2990 2998 3005 3009 3011 3013 3035 3041 3049 3053 3058 3097", "structure_Å": "Ir1 0.00 0.00 2.26; C2 -0.40 4.55 4.24; H3 -1.33 4.99 4.63; H4 0.47 5.12 4.61; H5 -0.30 3.52 4.62; C6 -0.40 4.51 2.74; O7 -1.50 4.67 2.18; C8 0.90 4.27 2.04; H9 1.67 4.86 2.55; C10 1.34 2.78 2.07; C11 2.32 2.49 3.19; H12 2.82 1.53 3.07; H13 1.80 2.49 4.17; H14 3.09 3.28 3.19; O15 0.11 2.02 2.11; C16 0.28 -4.19 3.25; H17 0.90 -4.98 2.81; H18 -0.79 -4.40 3.09; H19 0.48 -4.16 4.34; C20 0.63 -2.84 2.70; O21 -0.30 -1.96 2.69; C22 2.03 -2.53 2.38; H23 2.69 -3.38 2.58; C24 2.52 -1.31 3.02; C25 3.94 -1.28 3.51; H26 4.35 -0.26 3.44; H27 4.57 -1.97 2.92; H28 3.96 -1.59 4.56; O29 1.78 -0.33 3.33; C30 -4.03 0.68 4.07; H31 -3.21 0.83 4.80; H32 -4.27 -0.39 4.08; H33 -4.90 1.25 4.41; C34 -3.59 1.05 2.68; O35 -3.26 -0.02 1.99; C36 -3.64 2.31 2.07; C37 -4.05 3.50 2.75; C38 -4.03 3.70 4.24; H39 -3.26 3.10 4.74; H40 -5.01 3.45 4.67; H41 -3.85 4.76 4.43; O42 -4.47 4.54 2.13; Ir(s) 0.88 -0.07 -0.04; Ir(s) -1.87 -0.02 0.27; Ir(s) -1.83 4.73 0.06; Ir(s) 0.88 4.73 0.02; Ir(s) 2.21 2.38 0.14; Ir(s) -0.51 2.31 0.01; Ir(s) 2.22 -2.41 0.15; Ir(s) -3.27 2.35 0.05; Ir(s) -4.62 4.69 0.06"}}, "notes": ["Whatever has over nine atoms other than H is in a wider cell than the rest. Each energy is taken against its own cell's clean slab."], "run_times": ["a search for a fragment's poses with the learned potential PET-MAD (192 atoms): 1,081 s on 16 vCPUs (AMD EPYC).", "a search for a step's saddles with the learned potential PET-MAD (192 atoms): 2,753 s on 16 vCPUs (AMD EPYC).", "rev-vdW-DF2 search for a saddle and its ends in our DFT code, with the learned potential PET-MAD choosing the steps (192 atoms): 2,808 s on 16 vCPUs (AMD EPYC).", "rev-vdW-DF2 relaxation of a slab in our DFT code (150 atoms): 177 s on 16 vCPUs (AMD EPYC).", "a run of our DFT code that needed more memory, 2 runs (150 to 192 atoms): 240 to 260 s each on 16 vCPUs (AMD EPYC).", "rev-vdW-DF2 single point on a slab in our DFT code, with a search for lower electronic states, 2 runs (150 to 192 atoms): 900 to 962 s each on 32 vCPUs (AMD EPYC).", "r²SCAN+rVV10 single point on a slab in our DFT code, with a search for lower electronic states, 2 runs (150 to 192 atoms): 475 to 779 s each on 16 vCPUs (AMD EPYC).", "optB88-vdW single point on a slab in our DFT code, with a search for lower electronic states, 2 runs (150 to 192 atoms): 189 to 225 s each on 16 vCPUs (AMD EPYC).", "RPBE single point on a slab in our DFT code, with a search for lower electronic states, 2 runs (150 to 192 atoms): 123 to 169 s each on 16 vCPUs (AMD EPYC).", "rev-vdW-DF2 single point on a slab in our DFT code, with a search for lower electronic states (150 atoms): 111 s on 16 vCPUs (AMD EPYC).", "searches for saddles and their ends with a learned potential, and not DFT (192 atoms): 29 s on one shared H100.", "rev-vdW-DF2 force constants of an adsorbate by finite differences in our DFT code, 7 runs (192 atoms): 1,760 to 2,979 s each on 16 vCPUs (AMD EPYC)."]}